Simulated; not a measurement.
{"property": "core-level binding energies and their shifts (XPS)", "surface": "bare InP(110)", "species": "N2O (nitrous oxide), after a reaction on the surface. It is split into N2 (with no bond to the surface) and O (bonded to the surface's P). Within the adsorbate 1 N–O bond opened.", "structure_from": "r²SCAN+rVV10 in our DFT code relaxed it, after a search with a learned potential. That search was for the whole adsorbate and met this product on the way, so other products may lie lower, and the barrier to it wasn't calculated. In that functional it lies at -2.39 eV from the clean slab and the free adsorbate.", "series": ["Core levels of the products of the adsorption of oxidants on bare InP(110), changing the oxidant", "Core levels of the products of the adsorption of N2O on the bare (110) faces of zinc-blende semiconductors, changing the compound"], "slab": "The slab was cut from the bulk crystal, with 5 atomic layers and a bare, relaxed back. The lowest 2 are held. Here its cell has 30 In, 30 P, 2 N and O in all, on 1.47 nm², which makes 0.68 of the added species per nm².", "definition": "A binding energy is the energy that takes one electron out of that atom's core shell, with the other electrons relaxed and the nuclei held, as in the main line of an X-ray photoelectron spectrum (XPS). It counts from the clean face's vacuum level, with the substrate's own lines held where they are on the clean face, as spectra are aligned in practice. A measured spectrum counts from the sample's Fermi level, and so lies several eV lower, so it's the distances between the lines here, the substrate's included, that compare with one. A shift is this line less the other, so that a positive one is a higher binding energy. Its initial-state part is the change in the depth of the shell's Kohn–Sham level without a hole, and its final-state part is the rest, which is negative where the hole is better screened. Satellites, multiplets and vibrations are left out.", "method": "Plane-wave PAW DFT in VASP 6.6.1, in r²SCAN, HSE06 and PBEsol, all on that one structure, with a cutoff of 450 eV, real-space projectors, Gaussian smearing of 0.05 eV, a shifted 2×2 mesh, and the Coulomb kernel cut off across the vacuum. The PAW files are In_d, P_GW, N_GW and O. Each energy is the difference of two self-consistent total energies, with and without the hole (ΔSCF). The hole is spherical and has no spin, and the rest of the core is frozen. The runs have no spin. The electron leaves the slab. Our own classical correction turns the thin slab, with a hole in every cell, into a thick solid with one hole. It treats the hole as a charge in a layered dielectric (after Komsa and Pasquarello, Phys. Rev. Lett. 110, 095505, 2013), whose permittivity is the slab's own answer to a field in r²SCAN. With a hole the bands' fillings are held, with few or no empty bands, so VASP's warnings of too few bands and of their order are expected. The energy is minimised until a step gains under 3 meV, or for at most 16 steps (twice, if those still gain over 30), in PBEsol from the ground state's orbitals, and then in each other functional from the last one's. That aims at the state which grows out of the ground state, though where the hole pulls an empty level down, electrons can drift into it. HSE06 took one point of that mesh, plus r²SCAN's change from there to the whole mesh. Charges are Bader's, from critic2, and count the hole's own. They're only a rough guide to a shift, since a hole makes its atom's basin swell, and the border between two atoms of one element moves easily. So a species' gain of Bader electrons overstates what the hole draws from the slab, most of all where its atom is bonded to the surface. A bond here is a distance within about 0.4 Å of the sum of two covalent radii.", "scale": "The calculation gives only differences, so each functional is made to match one measured line of each element, which no shift depends on: O 1s at 539.9 eV in H2O gas (as given by Ozaki et al., 2016); N 1s at 405.52 eV in NH3 gas (as given by Jana and Herbert, 2023); P 2p3/2 at 137.04 eV in PH3 gas (our estimate from the 136.87 eV of Perry et al., 1974, on a later calibration); In 3d5/2 at 443.9 eV from the Fermi level in indium (as given by the X-Ray Data Booklet), with HSE06 made to match r²SCAN on InMe3 gas instead. ", "known_errors": "Our lab check was on bare and ended faces of Si, Ge, diamond and SiC, small organic molecules on Si and Ge, and bare III–V faces. r²SCAN missed 31 measured shifts between two lines of one element in one sample by 0.12 eV on average, or 25% of their mean size (HSE06 by 0.12 eV and PBEsol by 0.14 eV), and by 0.6 at most, and had the right sign in 24 of the 25 of 0.2 eV or more. It missed 6 distances between lines of unlike elements by 0.17 eV on average, or 0.06% (HSE06 by 0.16 eV and PBEsol by 0.24 eV), and by 0.3 at most. In a change of those from one species or surface to another it missed by 0.23 eV, or 25% of the changes' mean size. That met our own marks. It had no case like this one, with such a species on this sort of substrate, so these values' errors may be larger. The scale of In is set in a metallic crystal, and carries over to other materials less well. On such scales r²SCAN's binding energies of gases were off from measurements by -0.1 to +0.1 eV for Sn, -1.2 to -0.3 eV for Ti, -1.1 to -0.3 eV for Cr, +0.3 to +0.4 eV for Fe and +0.2 to +0.9 eV for Co (at most 0.3%), and no other element was tested. A distance between such a line and another element's has that error too, and shifts between like compounds should be surer. On the molecules by which we chose the PAW files, r²SCAN's shifts differed on average from those of all-electron PySCF, whose whole core relaxes, by 0.03 eV for O (2%; 8 molecules; 0.05 eV in the final-state part alone), 0.04 eV for N (1%; 8 molecules; 0.02 eV in the final-state part alone), 0.25 eV for P (7%; 6 molecules; 0.10 eV in the final-state part alone) and 0.04 eV for In (2%; 3 molecules; 0.08 eV in the final-state part alone). In tests on a few insulators and semiconductors, a line moved by 0.03 eV on average and 0.16 at most with the holes twice as far apart, at the same coverage (21 holes, in PBEsol); by 0.03 eV on average and 0.10 at most with a thicker slab (9 holes, in PBEsol); by 0.01 eV on average and 0.08 at most with a finer k-mesh (15 holes, in PBEsol); by 0.03 eV on average and 0.13 at most with a cutoff of 600 eV and exact projectors (9 holes, in r²SCAN). Between our thin slabs of one compound, the distance of the substrate's own lines from each other varies by up to about 0.4 eV (0.7 in SrTiO₃). No shift of a surface species from a free molecule was checked against measurements, and such a one also has the error of the face's vacuum level. The lines are for this coverage, and include the field of the species in the other cells. In three PBEsol tests outside metals, a quarter of the coverage moved a line by 0.14 to 0.37 eV, or 14 to 27% of the species' change to the vacuum level. A line also depends on its structure: bonds 0.02 Å shorter moved one molecule's Hf 4f by 0.22 eV.", "substrate": {"about": "Its own lines are of a hole on one atom near the clean slab's middle, which is only 4 Å under its outermost atoms, moved by their initial-state shifts to the mean of that element's atoms there.", "binding_energy_eV": {"In 3d5/2": {"r²SCAN": 449.21, "HSE06": 449.18, "PBEsol": 449.12}, "P 2p3/2": {"r²SCAN": 133.32, "HSE06": 133.34, "PBEsol": 133.51}}, "electronic_permittivity_in_the_slab's_middle_in_r²SCAN": 10.1, "change_of_the_vacuum_level_from_the_clean_face's_in_r²SCAN_eV": 0.13}, "lines": [{"line": "O 1s", "atom": "O1", "which_is": "O, bonded to P of the surface", "atoms_like_it_with_itself": 1, "bond_lengths_ang": {"surface P": [1.51]}, "height_over_the_clean_face's_outermost_heavy_atom_ang": 1.0, "binding_energy_eV": {"r²SCAN": 534.07, "HSE06": 533.87, "PBEsol": 534.22}, "shifts": [{"from": "free N2O's O bonded to N", "eV": {"r²SCAN": -7.73, "HSE06": -7.81, "PBEsol": -7.6}, "initial-state_part_in_r²SCAN_eV": -3.77, "final-state_part_in_r²SCAN_eV": -3.96}], "in_r²SCAN": {"bader_charge_without_and_with_the_hole_e": [-1.4, -0.85], "species'_gain_of_bader_electrons_with_the_hole": 0.43, "correction_for_the_hole's_images_already_included_eV": 2.05}}, {"line": "N 1s", "atom": "N2", "which_is": "N in N2 (which has no bond to the surface), bonded to N", "atoms_like_it_with_itself": 2, "bond_lengths_ang": {"N": [1.09]}, "height_over_the_clean_face's_outermost_heavy_atom_ang": 2.7, "doubt": "Its energy was slow to settle, probably as electrons drifted into a level that the hole pulls down. So every functional's value may include some or all of that transfer, and a measured line may be split, or lie higher. The hole draws much of an electron from the slab, although its species has no bond to the surface. That state may be weak in a spectrum, whose main line would then lie higher.", "binding_energy_eV": {"r²SCAN": 406.11, "HSE06": 406.61, "PBEsol": 405.88}, "shifts": [{"from": "free N2O's N bonded to N", "eV": {"r²SCAN": -2.4, "HSE06": -2.12, "PBEsol": -2.59}, "initial-state_part_in_r²SCAN_eV": 0.7, "final-state_part_in_r²SCAN_eV": -3.1}], "in_r²SCAN": {"bader_charge_without_and_with_the_hole_e": [null, -0.55], "species'_gain_of_bader_electrons_with_the_hole": 0.66, "correction_for_the_hole's_images_already_included_eV": 2.06}}, {"line": "P 2p3/2", "atom": "P3", "which_is": "surface P bonded to 3 In, and to O of the species", "atoms_like_it_with_itself": 1, "bond_lengths_ang": {"In": [2.56, 2.56, 2.61], "species O": [1.51]}, "height_over_the_clean_face's_outermost_heavy_atom_ang": -0.1, "binding_energy_eV": {"r²SCAN": 134.64, "HSE06": 134.63, "PBEsol": 134.71}, "shifts": [{"from": "the substrate's own line", "eV": {"r²SCAN": 1.32, "HSE06": 1.29, "PBEsol": 1.21}, "initial-state_part_in_r²SCAN_eV": 0.89, "final-state_part_in_r²SCAN_eV": 0.43}], "in_r²SCAN": {"bader_charge_without_and_with_the_hole_e": [0.58, 0.35], "correction_for_the_hole's_images_already_included_eV": 1.96}}], "agreement_of_the_functionals": {"shifts_whose_sign_they_agree_on": 3, "shifts_whose_sign_they_disagree_on": 0, "their_mean_span": "0.26 eV, or 7% of the shifts' mean size"}, "clean_face's_top_atoms'_binding_energies_in_r²SCAN_eV": ["P bonded to 3 In, 0.0 Å deep: 133.15"], "structure": {"about": "In Å, with z along the outward normal. The atoms with lines are numbered, and the rest of the species and the slab's nearest atoms follow.", "cell_ang": [[12.486, 0.0, 0.0], [0.0, 11.772, 0.0], [0.0, 0.0, 22.0]], "atoms": ["O1 0.00 0.00 0.00", "N2 -2.08 1.63 1.66", "P3 0.01 -1.06 -1.08", "N -2.08 2.07 0.66", "In -2.19 -2.28 -1.56", "In 2.20 -2.27 -1.56", "In 0.00 0.26 -3.34", "In -2.06 3.60 -1.58"]}, "run_times": ["the ground state of a slab in VASP, in PBEsol and then r²SCAN, with its answer to a field (63 atoms): 608 s on 16 vCPUs (AMD EPYC).", "the ground state of a slab in VASP, in PBEsol and then r²SCAN and then HSE06 (63 atoms): 1,702 s on 16 vCPUs (AMD EPYC).", "a core hole of a slab in VASP, in PBEsol and then r²SCAN, 3 runs (63 atoms): 384 to 738 s each on 16 vCPUs (AMD EPYC, Intel Xeon).", "a core hole of a slab in VASP, in PBEsol and then r²SCAN and then HSE06, 3 runs (63 atoms): 1,094 to 1,331 s each on 16 vCPUs (AMD EPYC, Intel Xeon)."]}